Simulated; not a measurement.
{"subject": "Diffusion of one Au adatom at a close-packed step of Nb(110)", "series": ["Adatoms at a close-packed step of Nb(110), in which the adatom changes", "Au adatoms at a close-packed step of metals' bcc (110) faces, in which the substrate's metal changes"], "substrate": "The cell has Nb₈₀ and one adatom, in 11.33 × 12.24 Å at 90°, and is 25.0 Å high. It was cut from the bcc crystal (a = 3.271 Å in PBEsol), with close-packed rows along x, and its lowest 40 atoms are held. The slab is the vicinal (5 4 1) face, whose straight steps have no kinks and lie only four or five rows apart. The clean slab was relaxed in each semilocal method, also from one random shake, which found nothing lower by over 0.02 eV. No other reconstruction was tried, whatever the real face does.", "method": {"PBEsol": "Plane-wave PAW in the DFT code, with a cutoff of 420 eV (the middle of a smooth one), 3 × 3 k-points centred on Γ, Gaussian smearing of 0.15 eV extrapolated to zero, and a dipole correction. Sites and saddles were run without spin, unless a test of each found a lower magnetic state. Each site and saddle is converged to 0.03 eV/Å on DFT's own forces, and each saddle's DFT curvature along its path is negative or nearly zero, unless a doubt says otherwise. Forces had an SCF tolerance of 1e-6 eV an atom, which is looser than the default. Each energy had the default, and the program's search for lower electronic states. In a magnetic slab that search keeps the order of the slab's moments.", "r²SCAN+rVV10": "Converged in the same way at its own lattice constant (+0.7%), with a cutoff of 450 eV. Its points began at PBEsol's, and it had no search of its own for other sites or paths.", "RPBE": "Converged in the same way at its own lattice constant (+1.8%), with a cutoff of 420 eV. PBEsol's points didn't give its barriers, so it had a search of its own, from those paths.", "search": "The learned potential PET-MAD-S v1.6.0 and then PET-OMAD-S v1.0.0, corrected to this case's 42 PBEsol points, proposed the structures. From 26 unlike places it found 4 sites and traced 5 paths between sites, and 2 exchanges with one surface atom, of which DFT followed the lowest if it came within about 0.6 eV of the hops. Every energy here is DFT's, but which sites a saddle joins, and the stability of each point in other directions, rest on that corrected potential.", "left_out": "The energies have no zero-point or thermal part, and no spin–orbit coupling. The cell is neutral, and the surface has no defects but those named."}, "known_errors": ["Against 5 measured barriers along steps, r²SCAN+rVV10's median error is 35% (0.27 eV), and against 10 measured Ehrlich–Schwoebel barriers it is 0.15 eV (120% of their mean size), with 0.68 eV the worst. PBEsol's are 39% and 136%, and RPBE's 30% and 98%. Always guessing the median measured value would err by 18% and 0.05 eV (44%), so both miss our marks. It was noticed afterwards that one measured descent probably counts from a trap at the step's brink. Counted so, r²SCAN+rVV10's median error falls to 0.10 eV (85%), which still misses. Real steps have kinks, at which descent can be easier. On flat faces, mostly of metals, r²SCAN+rVV10's barriers have a median error of 26% against 87 measurements, which misses our mark of 20%.", "Against 26 measured adsorption energies of metal atoms, nearly all on metals, r²SCAN+rVV10's median error is 26% (0.53 eV; always guessing the measured median gives 15%), and it binds too strongly in 21. That misses our mark of 10%.", "A harder search from other starts, begun on another potential, was made for 7 random cases of this sort (1 slower one had not ended, and may do worse). It changed none of 27 barriers by over 0.03 eV, and 1 more had a value in only one of the searches. Rearranged structures are only met by chance, and it met one over 0.1 eV below the usual search's lowest in none of those cases.", "In 4 random cases at steps, one more layer with a finer k-mesh and more vacuum changed barriers by a mean of 0.02 eV (4% of their mean size) and at most 0.05 eV, and adsorption energies by a mean of 0.01 eV (1% or less of their mean size) and at most 0.01 eV. It changed one case's Ehrlich–Schwoebel barriers by more, from +0.09 to -0.06 eV by a hop, and from -0.07 to -0.16 by exchange. Wider terraces weren't tried. "], "meanings": "An adsorption energy is from the clean slab and the free atom, and is negative where the atom binds. The terrace's hop runs along the step, between the first and second rows behind the edge's own. A barrier for descending counts from the lowest site at the brink, or from the terrace's if the brink has none. An Ehrlich–Schwoebel barrier is the descent's saddle less that of the terrace's hop. In an exchange the adatom takes the place of an atom of the edge, and pushes it out to the step's foot. Exchange on the terrace and along the foot isn't covered, though on some (100) faces it is the terrace's easier move.", "doubts": ["Some of these results are doubtful; see the notes after them."], "energies_eV": {"barrier for hopping on the terrace": {"PBEsol": 0.382, "r²SCAN+rVV10": 0.388, "RPBE": 0.315}, "barrier for hopping along the step's foot": {"PBEsol": 0.401, "r²SCAN+rVV10": 0.404, "RPBE": 0.316}, "barrier for descending by a hop": {"PBEsol": 0.49, "r²SCAN+rVV10": 0.477, "RPBE": 0.301}, "Ehrlich–Schwoebel barrier, by a hop": {"PBEsol": 0.24, "r²SCAN+rVV10": 0.269, "RPBE": 0.094}, "barrier for descending by exchange": {"PBEsol": 0.813, "r²SCAN+rVV10": 0.759, "RPBE": 0.909}, "Ehrlich–Schwoebel barrier, by exchange": {"PBEsol": 0.563, "r²SCAN+rVV10": 0.551, "RPBE": 0.702}, "energy at the step's foot, from the terrace": {"PBEsol": -0.446, "r²SCAN+rVV10": -0.403, "RPBE": -0.245}, "adsorption energy at the step's foot": {"PBEsol": -4.788, "r²SCAN+rVV10": -4.885, "RPBE": -3.699}}, "agreement_between_methods": ["The barrier for hopping along the step's foot spans 0.088 eV among these 3 methods, or 24% of their mean size.", "The adsorption energy at the step's foot spans 1.186 eV among these 3 methods, or 27% of their mean size.", "Of descent by a hop and descent by exchange, descent by a hop is lower in PBEsol, r²SCAN+rVV10 and RPBE.", "They agree on the sign of each energy that more than one of them gives."], "rates_per_second": {"about": "At 25, 100, 250 and 400 °C, for crossing one copy of that saddle from the site that its barrier counts from, by transition-state theory with no tunnelling or recrossing. Every method takes PBEsol's prefactors, which treat the adatom alone, on a held slab, as a quantum harmonic oscillator. The prefactors haven't been checked against measurements, and an error of 0.1 eV in a barrier changes a rate 49-fold at 25 °C and 5.6-fold at 400 °C.", "hopping on the terrace": {"prefactor": "8.4e11, 8.4e11, 8.4e11, 8.4e11 (from vibrations of 0.8, 2.1 and 3.4 THz at the site, and 2.0 and 3.4 THz across the saddle)", "PBEsol": "2.9e5, 5.8e6, 1.8e8, 1.2e9", "r²SCAN+rVV10": "2.3e5, 4.8e6, 1.5e8, 1.0e9", "RPBE": "4.0e6, 4.7e7, 7.8e8, 3.7e9", "fastest_over_slowest": "17, 9.7, 5, 3.5"}, "hopping along the step's foot": {"prefactor": "1.5e12, 1.5e12, 1.5e12, 1.5e12 (from vibrations of 1.5, 2.1 and 3.2 THz at the site, and 2.1 and 3.2 THz across the saddle)", "PBEsol": "2.5e5, 5.7e6, 2.0e8, 1.5e9", "r²SCAN+rVV10": "2.2e5, 5.2e6, 1.9e8, 1.4e9", "RPBE": "6.7e6, 8.0e7, 1.3e9, 6.3e9", "fastest_over_slowest": "31, 15, 7, 4.6"}, "descending by a hop": {"prefactor": "9.3e11, 9.3e11, 9.3e11, 9.3e11 (from vibrations of 0.8, 2.0 and 3.3 THz at the site, and 1.8 and 3.3 THz across the saddle)", "PBEsol": "4.9e3, 2.2e5, 1.8e7, 2.0e8", "r²SCAN+rVV10": "8.1e3, 3.4e5, 2.4e7, 2.5e8", "RPBE": "7.6e6, 8.0e7, 1.2e9, 5.2e9", "fastest_over_slowest": "1.6e3, 3.6e2, 66, 26"}, "descending by exchange": {"prefactor": "8.4e11, 8.4e11, 8.4e11, 8.4e11 (assumed to be that for hopping on the terrace, so these rates may be tenfold off or more)", "PBEsol": "1.5e-2, 8.8e0, 1.2e4, 6.9e5", "r²SCAN+rVV10": "1.2e-1, 4.7e1, 4.1e4, 1.7e6", "RPBE": "3.6e-4, 4.4e-1, 1.5e3, 1.3e5", "fastest_over_slowest": "3.4e2, 1.1e2, 28, 13"}}, "sites_and_saddles_in_PBEsol": {"terrace site": {"nearest_neighbours_A": "2 Nb at 2.68, 1 Nb at 3.02, 1 Nb at 3.04", "distance_beyond_the_edge's_row_A": -3.84, "height_over_the_edge's_row_A": 2.15, "most_displaced_atom_of_the_slab": "Nb, by 0.09 Å", "adatom's_Bader_charge_e": -0.69, "adatom's_Hirshfeld_moment_muB": 0.0, "change_in_the_work_function_eV": -0.07, "atoms_around_the_adatom_A": "Au 0.00 0.00 0.00; Nb 1.03 0.99 -2.26; Nb -0.99 -1.76 -1.76; Nb -1.84 0.93 -2.20; Nb 1.86 -1.67 -1.73; Nb 0.00 -0.78 -4.19"}, "saddle on the terrace": {"energy_over_the_terrace_site_eV": 0.382, "nearest_neighbours_A": "2 Nb at 2.64", "distance_beyond_the_edge's_row_A": -3.83, "height_over_the_edge's_row_A": 2.23, "most_displaced_atom_of_the_slab": "Nb, by 0.13 Å", "adatom's_Bader_charge_e": -0.68, "adatom's_Hirshfeld_moment_muB": 0.0, "change_in_the_work_function_eV": -0.06, "adatom's_rough_share_of_the_motion_along_the_path": 0.96, "atoms_around_the_adatom_A": "Au 0.00 0.00 0.00; Nb 0.50 -1.79 -1.87; Nb -0.50 1.03 -2.38; Nb -2.32 -1.67 -1.79; Nb 2.34 0.92 -2.26; Nb 3.30 -1.73 -1.84; Nb -3.31 0.96 -2.33"}, "site at the brink": {"energy_over_the_terrace_site_eV": 0.132, "nearest_neighbours_A": "2 Nb at 2.69, 1 Nb at 2.96, 1 Nb at 3.10", "distance_beyond_the_edge's_row_A": -1.1, "height_over_the_edge's_row_A": 2.14, "most_displaced_atom_of_the_slab": "Nb, by 0.11 Å", "adatom's_Bader_charge_e": -0.7, "adatom's_Hirshfeld_moment_muB": 0.0, "change_in_the_work_function_eV": 0.01, "atoms_around_the_adatom_A": "Au 0.00 0.00 0.00; Nb -1.04 -1.57 -1.91; Nb 0.93 1.08 -2.28; Nb 1.84 -1.43 -1.83; Nb -1.92 1.01 -2.22; Nb -0.04 -0.74 -4.23"}, "saddle of the descent by a hop": {"energy_over_the_terrace_site_eV": 0.622, "nearest_neighbours_A": "1 Nb at 2.66, 1 Nb at 2.67", "distance_beyond_the_edge's_row_A": 1.09, "height_over_the_edge's_row_A": 2.03, "most_displaced_atom_of_the_slab": "Nb, by 0.08 Å", "adatom's_Bader_charge_e": -0.58, "adatom's_Hirshfeld_moment_muB": 0.0, "change_in_the_work_function_eV": 0.07, "adatom's_rough_share_of_the_motion_along_the_path": 0.99, "atoms_around_the_adatom_A": "Au 0.00 0.00 0.00; Nb 1.44 0.65 -2.14; Nb -1.43 0.68 -2.15; Nb 0.46 3.17 -2.58; Nb 0.48 -1.20 -3.93; Nb -2.38 3.18 -2.58; Nb -2.36 -1.21 -3.94; Nb -0.46 1.43 -4.54"}, "saddle of the descent by exchange": {"energy_over_the_terrace_site_eV": 0.946, "nearest_neighbours_A": "1 Nb at 2.66, 1 Nb at 2.71, 1 Nb at 2.82, 1 Nb at 2.97, 1 Nb at 3.15", "distance_beyond_the_edge's_row_A": -0.55, "height_over_the_edge's_row_A": 1.09, "most_displaced_atom_of_the_slab": "Nb, by 1.83 Å, with its neighbours 1 Nb at 2.47, 1 Nb at 2.53, 1 Au at 2.66 Å", "adatom's_Bader_charge_e": -0.99, "adatom's_Hirshfeld_moment_muB": 0.0, "change_in_the_work_function_eV": 0.08, "adatom's_rough_share_of_the_motion_along_the_path": 0.37, "atoms_around_the_adatom_A": "Au 0.00 0.00 0.00; Nb 0.20 -2.52 -0.82; Nb -1.30 1.91 -1.42; Nb 1.70 1.82 -1.34; Nb 2.71 -0.77 -0.93; Nb -2.89 -0.69 -1.05; Nb 0.69 -0.06 -3.12; Nb -2.15 0.04 -3.36; Nb -1.26 -2.67 -2.81"}, "site at the step's foot": {"energy_over_the_terrace_site_eV": -0.446, "nearest_neighbours_A": "1 Nb at 2.64, 1 Nb at 2.81, 1 Nb at 2.85, 1 Nb at 2.98", "distance_beyond_the_edge's_row_A": 2.67, "height_over_the_edge's_row_A": -0.02, "most_displaced_atom_of_the_slab": "Nb, by 0.11 Å", "adatom's_Bader_charge_e": -0.89, "adatom's_Hirshfeld_moment_muB": 0.0, "change_in_the_work_function_eV": 0.05, "atoms_around_the_adatom_A": "Au 0.00 0.00 0.00; Nb 1.00 0.76 -2.32; Nb -0.91 -2.00 -1.75; Nb -0.97 2.65 -0.43; Nb -1.90 0.72 -2.18; Nb 1.84 2.54 -0.47; Nb 1.93 -1.91 -1.73"}, "saddle along the step's foot": {"energy_over_the_terrace_site_eV": -0.045, "nearest_neighbours_A": "1 Nb at 2.65, 1 Nb at 2.76, 1 Nb at 2.81", "distance_beyond_the_edge's_row_A": 2.76, "height_over_the_edge's_row_A": 0.09, "most_displaced_atom_of_the_slab": "Nb, by 0.11 Å", "adatom's_Bader_charge_e": -0.82, "adatom's_Hirshfeld_moment_muB": 0.0, "change_in_the_work_function_eV": 0.05, "adatom's_rough_share_of_the_motion_along_the_path": 0.92, "atoms_around_the_adatom_A": "Au 0.00 0.00 0.00; Nb -0.62 0.84 -2.43; Nb 0.47 -1.93 -1.91; Nb 0.37 2.72 -0.58; Nb 2.26 0.80 -2.28; Nb -2.35 -1.83 -1.85; Nb -2.43 2.64 -0.61"}}, "clean_surface": {"work_function_eV": {"PBEsol": 4.31, "r²SCAN+rVV10": 4.35, "RPBE": 4.05}, "largest_Hirshfeld_moment_of_an_atom_muB": {"PBEsol": 0.0, "r²SCAN+rVV10": 0.54, "RPBE": 0.13}}, "free_atom": {"moment_muB": {"PBEsol": 1.0, "r²SCAN+rVV10": 1.0, "RPBE": 1.0}}, "notes_on_the_results": {"doubts": ["For the terrace site, saddle on the terrace, site at the brink, site at the step's foot and saddle along the step's foot, the program warned in r²SCAN+rVV10 that it couldn't confirm the electronic state as the lowest.", "The clean slab is magnetic in r²SCAN+rVV10 (up to 0.54 μB on an atom) and RPBE (up to 0.13 μB on an atom), but not in PBEsol. That magnetism may be an error of the functional, which its values then carry."]}, "run_times": ["r²SCAN+rVV10 relaxation of a bulk metal in the DFT code (1 atoms): 10 s on 8 vCPUs (AMD EPYC).", "r²SCAN+rVV10 relaxation of a clean slab (80 atoms): 3,319 s on 16 vCPUs (AMD EPYC).", "PBEsol relaxation of a bulk metal in the DFT code (1 atoms): 8 s on 8 vCPUs (AMD EPYC).", "PBEsol relaxation of a clean slab, 2 runs (80 atoms): 284 to 636 s each on 16 vCPUs (AMD EPYC).", "search for sites and paths on the learned potential PET-MAD-S v1.6.0 (81 atoms): 476 s on 8 vCPUs (AMD EPYC).", "PBEsol single points that steer the search in the DFT code, 8 runs (81 atoms): 9 to 25 s each on one H100.", "search for sites and paths on the learned potential PET-OMAD-S v1.0.0, corrected to the DFT points so far, 10 runs (81 atoms): 126 to 498 s each on 8 vCPUs (AMD EPYC, Intel Xeon).", "PBEsol points that settle a minimum, and its search for lower states, in the DFT code, 3 runs (81 atoms): 36 to 53 s each on one H100.", "PBEsol points that settle a saddle, and its search for lower states, in the DFT code, 4 runs (81 atoms): 42 to 70 s each on one H100.", "PBEsol single point of a clean slab, with the search for lower states, in the DFT code (80 atoms): 527 s on 16 vCPUs (AMD EPYC).", "PBEsol states of a free atom in the DFT code (1 atoms): 10 s on 8 vCPUs (AMD EPYC).", "PBEsol single points for the adatom's vibrations in the DFT code, 6 runs (81 atoms): 20 to 37 s each on one H100.", "r²SCAN+rVV10 single point of a clean slab, with the search for lower states, in the DFT code (80 atoms): 2,177 s on 16 vCPUs (AMD EPYC).", "r²SCAN+rVV10 states of a free atom in the DFT code (1 atoms): 21 s on 8 vCPUs (AMD EPYC).", "r²SCAN+rVV10 points that settle a minimum, and its search for lower states, in the DFT code, 3 runs (81 atoms): 114 to 138 s each on one H100.", "r²SCAN+rVV10 points that settle a saddle, and its search for lower states, in the DFT code, 4 runs (81 atoms): 72 to 125 s each on one H100.", "RPBE relaxation of a bulk metal in the DFT code (1 atoms): 8 s on 8 vCPUs (AMD EPYC).", "RPBE relaxation of a clean slab, 2 runs (80 atoms): 337 to 969 s each on 16 vCPUs (AMD EPYC).", "RPBE single point of a clean slab, with the search for lower states, in the DFT code (80 atoms): 1,396 s on 16 vCPUs (AMD EPYC).", "RPBE states of a free atom in the DFT code (1 atoms): 9 s on 8 vCPUs (AMD EPYC).", "RPBE points that settle a minimum, and its search for lower states, in the DFT code, 4 runs (81 atoms): 51 to 57 s each on one H100.", "RPBE points that settle a saddle, and its search for lower states, in the DFT code, 6 runs (81 atoms): 57 to 219 s each on one H100.", "RPBE single points that steer the search in the DFT code, 7 runs (81 atoms): 29 to 40 s each on one H100."]}